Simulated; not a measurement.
{"formula": "Ca(NH3)(H5BN)2", "space_group": "P2_1/c", "property": "Bader charges", "method": {"name": "r²SCAN+rVV10, with Bader's analysis of the density", "program": "our DFT code", "known_error": "In our tests on over 100 crystals, our DFT code's and VASP's mean charges of an element differed by 0.01 e in the median, and by about 0.3 e at most, in perchlorates, where our DFT code's match a calculation with all the electrons."}, "notes": ["Sites are numbered by element in the order of the structure's list, and are given only where an element's atoms differ by 0.05 e or more.", "A Bader charge is not an oxidation state: in a salt it's usually smaller, and in an alloy it also counts how the atoms share the space.", "Our own script averages the atoms' charges, and gives any maximum of the density on a bond between two like atoms of a non-metal or metalloid to those atoms.", "The remaining notes are on the crystal's structure and ground state.", "The gap in r²SCAN+rVV10 is typically 20 to 30% too narrow, by our tests."], "structure": {"cell": {"a": 10.09, "b": 7.017, "c": 9.876, "beta": 117.35}, "sites": [["Ca", "4e", 0.2076, 0.2217, 0.4002], ["B", "4e", 0.1057, 0.5871, 0.735], ["B", "4e", 0.3483, 0.0973, 0.7325], ["N", "4e", 0.0377, 0.7426, 0.6148], ["N", "4e", 0.2823, 0.5412, 0.5155], ["N", "4e", 0.4209, 0.1115, 0.6244], ["H", "4e", 0.0465, 0.0664, 0.1797], ["H", "4e", 0.0309, 0.7037, 0.5128], ["H", "4e", 0.0971, 0.6341, 0.1439], ["H", "4e", 0.0831, 0.6141, 0.8467], ["H", "4e", 0.2147, 0.152, 0.6669], ["H", "4e", 0.2664, 0.5622, 0.6091], ["H", "4e", 0.2433, 0.5626, 0.7893], ["H", "4e", 0.2312, 0.6523, 0.444], ["H", "4e", 0.3476, 0.5662, 0.2743], ["H", "4e", 0.3934, 0.5601, 0.5511], ["H", "4e", 0.4702, 0.5123, 0.1195], ["H", "4e", 0.4112, 0.2012, 0.846], ["H", "4e", 0.4981, 0.7125, 0.8432]], "relaxed_in": "r²SCAN+rVV10", "starting_structure": "a measured one from the Crystallography Open Database"}, "values": {"mean_charges_e": {"Ca": 1.59, "B": 1.93, "N": -1.41, "H": -0.09}, "charges_of_unlike_sites_e": {"N1": -1.52, "N2": -1.21, "N3": -1.51, "H1": -0.65, "H2": 0.38, "H3": 0.38, "H4": -0.65, "H5": -0.67, "H6": 0.41, "H7": -0.66, "H8": 0.4, "H9": -0.65, "H10": 0.41, "H11": 0.38, "H12": -0.67, "H13": 0.38}, "mean_basin_volumes_Å3": {"Ca": 12.9, "B": 2.9, "N": 16.4, "H": 6.7}}, "ground_state": {"method": "r²SCAN+rVV10", "program": "our DFT code", "energy_above_hull_meV_per_atom": 22, "magnetic_order": "none"}, "notes_on_the_results": {"notes": ["The remaining notes are on the crystal's structure and ground state.", "Its volume ends 9% smaller than in the measured structure from which it began. The calculation leaves out thermal and zero-point expansion."]}, "run_times": {"this_property": ["Our DFT code, r²SCAN+rVV10 single point with Bader charges (76 atoms, 72 k-points): 38 s on 16 vCPUs (AMD EPYC)."]}}